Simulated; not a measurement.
{"formula": "Mg5Ga2Sn2", "space_group": "Cmce", "property": "electric field gradients and quadrupole couplings", "method": {"name": "r²SCAN", "program": "dft", "known_error": "In our tests on 74 crystals, 83 quadrupole couplings of various elements lay typically 10% from the measured ones, and within 25% four times in five, though small ones can be far off."}, "notes": ["The gradients are for atoms at rest. Vzz is the tensor's principal value of largest size. A coupling is the size of eQVzz/h, for the isotope's tabulated quadrupole moment Q (Stone, IAEA, INDC(NDS)-0833, 2021). A site's number counts its element's sites in the structure's order.", "Spin–orbit coupling is left out, which can move the gradients at and beside Sn. In our tests it moved some heavy elements' by next to nothing, and Bi's in Bi₂Se₃ by over half."], "caution": "Some of these results are doubtful; see the notes after them.", "values": {"sites": {"Mg1": {"Vzz_1e21_V_per_m2": 2.45, "asymmetry": 0.03, "isotope": "25Mg", "quadrupole_coupling_size_MHz": 11.8, "highest_NQR_line_MHz": 3.53}, "Mg2": {"Vzz_1e21_V_per_m2": -0.82, "asymmetry": 0.32, "isotope": "25Mg", "quadrupole_coupling_size_MHz": 3.95, "highest_NQR_line_MHz": 1.16}, "Ga": {"Vzz_1e21_V_per_m2": -2.21, "asymmetry": 0.64, "Vzz_axis": "along a", "isotope": "69Ga", "quadrupole_coupling_size_MHz": 9.12, "highest_NQR_line_MHz": 4.86}, "Sn": {"Vzz_1e21_V_per_m2": -16.9, "asymmetry": 0.38}}}, "structure": {"cell": {"a": 16.56, "b": 6.9, "c": 6.911}, "sites": [["Mg", "4a", 0, 0, 0], ["Mg", "16g", 0.1215, 0.1721, 0.3277], ["Ga", "8f", 0, 0.1287, 0.6308], ["Sn", "8d", 0.2292, 0, 0]], "relaxed_in": "r²SCAN", "starting_structure": "a calculated one from the Alexandria database"}, "ground_state": {"method": "r²SCAN", "program": "dft", "energy_above_hull_meV_per_atom": 114, "magnetic_order": "none"}, "notes_on_the_results": {"notes": ["At Ga, a coarser mesh of k-points changes the gradient by 9%.", "By Löwdin's projections, Ga's p orbital along the axis of Vzz holds 1.29 electrons, and the two across it 1.04 each on average. These counts move charge from anions to cations, so they compare only between sites with like neighbours, and to about 0.03 electron. In our tests such counts followed large changes of a gradient, but not always those of about 10%.", "At Mg1, Mg2 and Sn, a coarser mesh of k-points may change the gradient by up to a quarter, or by 0.04 × 10²¹ V/m² where it is small."]}, "run_times": {"this_property": ["r²SCAN single point with electric field gradients, 2 runs (18 atoms): 10 s (480 k-points) and 18 s (216 k-points) on 16 vCPUs.", "r²SCAN single point (18 atoms, 216 k-points): 31 s on 16 vCPUs (Intel Xeon).", "Together these used 16 vCPU-minutes."]}}